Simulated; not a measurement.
{"formula": "B", "space_group": "P4_2/nnm", "property": "electric field gradients and quadrupole couplings", "method": {"name": "r²SCAN", "program": "dft", "known_error": "In our tests on 74 crystals, 83 quadrupole couplings of various elements lay typically 10% from the measured ones, and within 25% four times in five, though small ones can be far off."}, "notes": ["The gradients are for atoms at rest. Vzz is the tensor's principal value of largest size. A coupling is the size of eQVzz/h, for the isotope's tabulated quadrupole moment Q (Stone, IAEA, INDC(NDS)-0833, 2021). A site's number counts its element's sites in the structure's order.", "The remaining notes are on the crystal's structure and ground state.", "A real form can lie above another if it is made at high pressure or temperature. DFT can also misrank two forms, as r²SCAN puts rutile above anatase, and hcp Co above bcc."], "caution": "Some of these results are doubtful; see the notes after them.", "structure": {"origin_choice": 2, "cell": {"a": 8.84, "c": 4.928}, "sites": [["B", "2a", 0.25, 0.75, 0.25], ["B", "8m", 0.0042, 0.9958, 0.1748], ["B", "8m", 0.1212, 0.8788, 0.3576], ["B", "16n", 0.0218, 0.6673, 0.8381], ["B", "16n", 0.0798, 0.1639, 0.6552]], "relaxed_in": "r²SCAN", "starting_structure": "a calculated one from the Alexandria database"}, "values": {"sites": {"B1": {"Vzz_1e21_V_per_m2": 4.51, "asymmetry": 0.0, "Vzz_axis": "along c", "isotope": "11B", "quadrupole_coupling_size_MHz": 4.43, "highest_NQR_line_MHz": 2.21}, "B2": {"Vzz_1e21_V_per_m2": 0.18, "asymmetry": 0.84, "Vzz_axis": "at right angles to c", "isotope": "11B", "quadrupole_coupling_size_MHz": 0.18, "highest_NQR_line_MHz": 0.1}, "B3": {"Vzz_1e21_V_per_m2": -0.65, "asymmetry": 0.17, "Vzz_axis": "towards a neighbouring B", "isotope": "11B", "quadrupole_coupling_size_MHz": 0.636, "highest_NQR_line_MHz": 0.319}, "B4": {"Vzz_1e21_V_per_m2": -0.86, "asymmetry": 0.34, "Vzz_axis": "towards a neighbouring B", "isotope": "11B", "quadrupole_coupling_size_MHz": 0.84, "highest_NQR_line_MHz": 0.428}, "B5": {"Vzz_1e21_V_per_m2": -0.99, "asymmetry": 0.16, "Vzz_axis": "towards a neighbouring B", "isotope": "11B", "quadrupole_coupling_size_MHz": 0.972, "highest_NQR_line_MHz": 0.488}}}, "ground_state": {"method": "r²SCAN", "program": "dft", "energy_above_hull_meV_per_atom": 97, "magnetic_order": "none"}, "notes_on_the_results": {"notes": ["At B2, a coarser mesh of k-points changes the gradient by 12%.", "By Löwdin's projections, B1's p orbital along the axis of Vzz holds 0.32 electrons, and the two across it 0.97 each on average; B4's p orbital along the axis of Vzz holds 0.87 electrons, and the two across it 0.73 each on average; B5's p orbital along the axis of Vzz holds 0.88 electrons, and the two across it 0.69 each on average. These counts move charge from anions to cations, so they compare only between sites with like neighbours, and to about 0.03 electron. In our tests such counts followed large changes of a gradient, but not always those of about 10%.", "Where the asymmetry is near 1, Vzz's sign and axis say little.", "The remaining notes are on the crystal's structure and ground state.", "Another structure of this formula, a measured one (COD 9017847) in space group R-3m, lies 97 meV per atom below the crystal.", "The ground state's Fermi level lies about 1.0 eV below a gap of about 0.6 eV, with 6 holes between them for every 50 atoms."]}, "run_times": {"this_property": ["r²SCAN single point with electric field gradients, 2 runs (50 atoms): 8 s (160 k-points) and 10 s (252 k-points) on 16 vCPUs (AMD EPYC).", "r²SCAN single point (50 atoms, 250 k-points): 17 s on 16 vCPUs (AMD EPYC).", "Together these used 9.3 vCPU-minutes."]}}